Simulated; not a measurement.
{"formula": "BaW6O18", "space_group": "C2/m", "property": "Bader charges", "method": {"name": "r²SCAN+U (U = 3 eV on W), with Bader's analysis of the density", "program": "our DFT code", "known_error": "In our tests on over 100 crystals, our DFT code's and VASP's mean charges of an element differed by 0.01 e in the median, and by about 0.3 e at most, in perchlorates, where our DFT code's match a calculation with all the electrons."}, "notes": ["Sites are numbered by element in the order of the structure's list, and are given only where an element's atoms differ by 0.05 e or more.", "A Bader charge is not an oxidation state: in a salt it's usually smaller, and in an alloy it also counts how the atoms share the space.", "Our own script averages the atoms' charges, and gives any maximum of the density on a bond between two like atoms of a non-metal or metalloid to those atoms.", "Electrons between the atoms, as in an electride, count as an atom's unless the density has a maximum there.", "The values leave out spin–orbit coupling."], "caution": "The crystal's structure or ground state is in some doubt; see the notes after the results.", "values": {"mean_charges_e": {"Ba": 1.68, "W": 3.17, "O": -1.15}, "charges_of_unlike_sites_e": {"O1": -1.2, "O2": -1.19, "O3": -1.2, "O4": -1.16, "O5": -1.16, "O6": -1.15, "O7": -1.11, "O8": -1.1, "O9": -1.18, "O10": -1.1, "O11": -1.18, "O12": -1.1, "O13": -1.17}, "mean_basin_volumes_Å3": {"Ba": 23.1, "W": 8.8, "O": 14.0}}, "structure": {"cell": {"a": 20.036, "b": 7.624, "c": 8.838, "beta": 90.05}, "sites": [["Ba", "4i", 0.1262, 0, 0.0864], ["W", "8j", 0.0322, 0.253, 0.7947], ["W", "8j", 0.1245, 0.2516, 0.4344], ["W", "8j", 0.2188, 0.2503, 0.7931], ["O", "4e", 0.25, 0.25, 0], ["O", "4g", 0, 0.2598, 0], ["O", "4i", 0.0337, 0, 0.8169], ["O", "4i", 0.129, 0, 0.4218], ["O", "4i", 0.2135, 0, 0.8028], ["O", "4i", 0.2764, 0, 0.2033], ["O", "4i", 0.3798, 0, 0.5648], ["O", "4i", 0.4687, 0, 0.2148], ["O", "8j", 0.0576, 0.2405, 0.2767], ["O", "8j", 0.0607, 0.2379, 0.5913], ["O", "8j", 0.1253, 0.2561, 0.8549], ["O", "8j", 0.1894, 0.253, 0.5904], ["O", "8j", 0.1916, 0.2583, 0.2769]], "relaxed_in": "r²SCAN+U (U = 3 eV on W)", "starting_structure": "a calculated one from the Alexandria database"}, "ground_state": {"method": "r²SCAN+U", "program": "our DFT code", "energy_above_hull_meV_per_atom": 1, "magnetic_order": "none"}, "notes_on_the_results": {"notes": ["The basins leave out 3% of the cell, where the density is under 0.001 electrons per bohr³.", "The remaining notes are on the crystal's structure and ground state.", "Learned potentials relaxed some other structures of this formula and put them higher, and DFT didn't calculate them, so one may still be lower.", "The ground state's Fermi level lies about 0.9 eV above a gap of about 1.5 eV, with 4 electrons between them for every 50 atoms.", "The crystal comes out as a metal with its U, which suits insulators: a U favours moments, and an order of charges or orbitals that would open a gap can be missed."]}, "run_times": {"this_property": ["Our DFT code, r²SCAN+U single point with Bader charges (50 atoms, 144 k-points): 2.1 min on 16 vCPUs (Intel Xeon)."]}}